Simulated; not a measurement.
{"title": "The resistivity that dilute Sc adds to Rh", "method": "Plane-wave PAW DFT in our DFT code, at 570 eV with a Fermi–Dirac smearing of 0.1 eV. In a small cell of 64 sites, r²SCAN relaxed each defect from one or more shaken starts with no symmetry, and the lowest end was searched for lower electronic and magnetic states in each functional but LAK, which is run without spin, and only where r²SCAN finds no moment. A moment that gains under 0.01 eV is dropped. That form, and up to two within 0.2 eV of it, were then relaxed with their symmetry held in a large cell of 216 sites at the crystal's own lattice, which chose between them. The resistivity is that of a lone defect in the infinite metal, to all orders in the large cell's self-consistent potential (on 4×4×4 k-points), and is averaged over its equivalent sites and orientations. One at.% is one defect for each 100 of the crystal's atoms. PBEsol, RPBE and LAK take the same structure, scaled to their own volume of the crystal. It's the cold, dilute limit, with no phonons, clusters or Kondo effect, and with no spin–orbit coupling unless that is named.", "our tests": "In our r²SCAN tests on about ten symmetric defects in six good metals, a denser mesh or a smearing of 0.04 eV changed the resistivity by at most 2%, and a cell of half the size by at most 4% (or 5% for one very weak scatterer). On 28 impurities' places, about twice as many fresh starts of the same kinds found nothing lower by more than about 0.01 eV, but other kinds of start often did. The functionals' spread is no bound on the error. Where H, B, C, N, O, F, P, S, Cl or Ar stands for a host atom, it was also searched from farther off that site. That found a lower form or pair at about one site in five, as their records say. Other guests had that search only in a few roomy hosts. About 600 of the searched sites also had a wider search in VASP, which led to a still lower form or pair at about 4% of them, so some of the rest probably have one too.", "lab check": "This method passed its lab check on elemental metals. The main method differed from the measured residual resistivities of 67 solutes and vacancies, in 12 elemental metals, by 30% on average, where our limit for passing is 35%. The 6 vacancies were off by a factor of 1.6 on average (5 too high), and the 12 solutes in cobalt by a factor of 1.6 on average (11 too low). The worst was a magnetic solute, too low by a factor of 4.9 in r²SCAN, but within a quarter in three other functionals. The main method differed from 6 less certain values, among them Ru's only two, by a factor of 2.3 on average. We found no measurement for Rh, Ir or a compound.", "host": {"formula": "Rh", "structure": "fcc", "space group": "Fm-3m (225)", "a, b and c in r²SCAN, Å": [3.802, 3.802, 3.802]}, "defects": [{"defect": "Sc on the Rh site", "the added resistivity in the dilute limit, in µΩ·cm per at.%, as a mean over directions": {"r²SCAN": 2.83, "PBEsol": 2.82, "RPBE": 2.85, "LAK": 2.91}, "the methods' range, as % of their mean": 3, "that resistivity from the small cell, in r²SCAN": {"relaxed": 2.79, "with the host's atoms left on their sites": 2.76}, "the relaxed defect, in r²SCAN": {"nearest atoms' distances from it, Å (and those of their sites in the perfect crystal)": ["12 Rh at 2.71 (2.69)"], "largest move of a host atom, Å": 0.03, "swelling of the crystal at a fixed number of sites, Å³, from the stress": 4.3, "Bader charge, e": 1.57}, "search": {"starts": 1}}], "series": ["The resistivity of Sc in place of an atom in conductors for wiring", "The resistivity of foreign atoms on the Rh site of Rh"], "structures, in r²SCAN": {"crystal": {"primitive vectors, Å": [[0.0, 1.9011, 1.9011], [1.9011, 0.0, 1.9011], [1.9011, 1.9011, 0.0]], "atoms, Å": ["Rh 0 0 0"], "supercell, in primitive vectors": [[6, 0, 0], [0, 6, 0], [0, 0, 6]]}, "Sc on the Rh site": {"place in the crystal, Å": [0.0, 0.0, 0.0], "nearest atoms, from there": ["Sc 0 0 0", "Rh 1.919 1.919 0", "Rh -1.919 -1.919 0", "Rh 1.919 0 1.919", "Rh 0 -1.919 1.919", "Rh -1.919 0 -1.919", "Rh 0 1.919 -1.919", "Rh 0 1.919 1.919", "Rh -1.919 0 1.919", "Rh -1.919 1.919 0", "Rh 0 -1.919 -1.919", "Rh 1.919 0 -1.919", "Rh 1.919 -1.919 0", "Rh 0 0 3.787", "Rh 0 3.787 0", "Rh -3.787 0 0", "Rh 3.787 0 0", "Rh 0 -3.787 0", "Rh 0 0 -3.787"]}}, "run_times": ["r²SCAN relaxation of the perfect crystal in our DFT code (1 atoms): 4 s on 8 vCPUs (AMD EPYC).", "r²SCAN relaxations from several starts, without symmetry, in our DFT code (64 atoms): 684 s on 16 vCPUs (AMD EPYC).", "r²SCAN search for lower electronic states in our DFT code (64 atoms): 605 s on 16 vCPUs (Intel Xeon 6975P-C).", "PBEsol stresses of the perfect crystal, for its volume, in our DFT code (1 atoms): 6 s on 8 vCPUs (AMD EPYC).", "PBEsol search for lower electronic states in our DFT code (64 atoms): 173 s on 16 vCPUs (Intel Xeon).", "RPBE stresses of the perfect crystal, for its volume, in our DFT code (1 atoms): 6 s on 8 vCPUs (AMD EPYC).", "RPBE search for lower electronic states in our DFT code (64 atoms): 214 s on 16 vCPUs (Intel Xeon).", "r²SCAN relaxation in our DFT code (216 atoms): 514 s on 16 vCPUs (Intel Xeon).", "r²SCAN residual resistivity in our DFT code, 3 runs (64 to 216 atoms): 49 to 833 s each on 16 vCPUs (AMD EPYC, Intel Xeon, Intel Xeon Platinum 8488C).", "PBEsol residual resistivity in our DFT code (216 atoms): 571 s on 16 vCPUs (Intel Xeon 6975P-C).", "RPBE residual resistivity in our DFT code (216 atoms): 529 s on 16 vCPUs (Intel Xeon 6975P-C).", "LAK stresses of the perfect crystal, for its volume, in our DFT code (1 atoms): 7 s on 8 vCPUs (AMD EPYC).", "LAK residual resistivity in our DFT code (216 atoms): 986 s on 16 vCPUs (Intel Xeon).", "r²SCAN single point on the perfect supercell in our DFT code, 2 runs (64 to 216 atoms): 8 to 53 s each on 16 vCPUs (AMD EPYC).", "PBEsol single point on the perfect supercell in our DFT code (216 atoms): 42 s on 16 vCPUs (AMD EPYC).", "RPBE single point on the perfect supercell in our DFT code (216 atoms): 40 s on 16 vCPUs (AMD EPYC).", "r²SCAN stresses of the perfect crystal, for its volume, in our DFT code (1 atoms): 9 s on 8 vCPUs (AMD EPYC)."]}